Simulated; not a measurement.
{"formula": "CdGaBr5", "space_group": "C2/c", "property": "effective masses", "method": {"name": "r²SCAN+rVV10 without spin–orbit coupling or phonons, as the bare bands' conductivity masses, averaged over each edge's carriers at 300 K", "program": "The DFT code and BoltzTraP2 26.3.1", "known_error": "We have no test on bands as narrow as its holes', whose masses depend strongly on the functional, and whose real carriers often hop as small polarons, while in our tests the electrons' masses of 12 semiconductors were 8% off HSE06's."}, "notes": ["A carrier's mass is the harmonic mean over directions.", "The distance to the next band is the least at one k-point, among the states within 0.1 eV of the edge.", "The remaining notes are on the crystal's structure and ground state.", "The gap of a halide in r²SCAN+rVV10 is typically 25 to 35% too narrow, by our tests."], "structure": {"cell": {"a": 10.271, "b": 9.99, "c": 9.99, "beta": 117.84}, "sites": [["Cd", "4a", 0, 0, 0], ["Ga", "4e", 0, 0.4038, 0.25], ["Br", "4e", 0, 0.9078, 0.25], ["Br", "8f", 0.0238, 0.2825, 0.4595], ["Br", "8f", 0.1975, 0.4436, 0.8387]], "relaxed_in": "r²SCAN+rVV10", "starting_structure": "a calculated one from the Alexandria database"}, "values": {"electron_mass_mₑ": 0.33, "electron_masses_by_direction_mₑ": {"at 3° from the normal to the ab plane": 0.25, "at 3° from a": 0.36, "along b": 0.42}, "electron_density_of_states_mass_mₑ": 0.33, "effective_density_of_conduction_states_at_300_K_per_cm3": 4.8e+18, "conduction_bottom_at": "Γ", "distance_to_the_next_conduction_band_eV": 1.35, "hole_mass_mₑ": 3.8, "hole_masses_by_direction_mₑ": {"at 15° from c": 2.4, "at 15° from the normal to the bc plane": 5.0, "along b": 5.7}, "hole_density_of_states_mass_mₑ": 4.6, "effective_density_of_valence_states_at_300_K_per_cm3": 2.5e+20, "valence_top_at": "Γ", "distance_to_the_next_valence_band_eV": 0.0}, "ground_state": {"method": "r²SCAN+rVV10", "program": "dft", "energy_above_hull_meV_per_atom": 73, "magnetic_order": "none"}, "run_times": {"this_property": ["r²SCAN+rVV10 single point with band energies, 6 runs (14 atoms, 30 k-points): from 10 s (bands at 44 k-points) to 2.1 min (bands at 320 k-points) on 16 vCPUs (Intel Xeon), summing to 4.3 min.", "BoltzTraP2, band interpolation and Boltzmann transport (14 atoms, 7 bands, 631 irreducible k-points): 19 s on 4 vCPUs (AMD EPYC).", "Together these used 70 vCPU-minutes."]}}